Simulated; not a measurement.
{"formula": "CuTcO4Br", "space_group": "P-1", "property": "refractive index and optical absorption", "method": {"name": "r²SCAN by independent particles, moved to HSE06's gap, without excitons, local fields, phonons or spin–orbit coupling", "program": "dft", "known_error": "We have no test on magnets, and in our tests on 54 other crystals with direct gaps over 1.2 eV, it missed the refractive index measured below the gap by 3% on average."}, "notes": ["The onsets share the error of HSE06's gap. In our tests on nine magnetic oxides of copper, HSE06's gap was always wider than the measured one, by 1.4 eV on average.", "The remaining notes are on the crystal's structure and ground state.", "A non-collinear magnetic order, of which none was calculated, may be lower.", "r²SCAN can choose the wrong magnetic order, or give one to a crystal that really has none."], "caution": "Some of these results are doubtful; see the notes after them.", "structure": {"cell": {"a": 6.354, "b": 6.451, "c": 6.709, "alpha": 108.07, "beta": 102.98, "gamma": 102.37}, "sites": [["Cu", "2i", 0.1381, 0.3071, 0.1098], ["Tc", "2i", 0.2695, 0.315, 0.6478], ["O", "2i", 0.1111, 0.3535, 0.8298], ["O", "2i", 0.1498, 0.3701, 0.4189], ["O", "2i", 0.2725, 0.0427, 0.5647], ["O", "2i", 0.4556, 0.5042, 0.2209], ["Br", "2i", 0.2494, 0.9177, 0.0191]], "relaxed_in": "r²SCAN", "starting_structure": "a calculated one from the Alexandria database"}, "values": {"refractive_index_at_long_wavelengths": 2.36, "electronic_permittivity": 5.57, "refractive_index_at_589_nm": 3.68, "refractive_index_at_589_nm_by_polarisation": {"at 18° from b": 2.48, "at 31° from c": 2.52, "at 26° from a": 5.32}, "birefringence_at_long_wavelengths": 0.624, "birefringence_at_589_nm": 2.84, "abbe_number": null, "onset_of_direct_absorption_at_1_per_μm_eV": 2.02, "onset_above_band_gap_eV": 0.1, "onset_of_direct_absorption_at_10_per_μm_eV": 2.09, "efficiency_of_an_ideal_solar_cell_0.5_μm_thick_by_direct_absorption_percent": 19.9}, "ground_state": {"method": "r²SCAN", "program": "dft", "energy_above_hull_meV_per_atom": 31, "magnetic_order": "antiferromagnetic"}, "notes_on_the_results": {"notes": ["Every transition is moved up by 1.25 eV, which makes the least direct gap 2.02 eV, as in HSE06. The band gap in HSE06 is 1.92 eV, and without phonons nothing is absorbed between the two.", "The transition across r²SCAN's least direct gap is weak: its Kane energy 2|p|²/m is 0.05 eV, as a mean over polarisations. No transition at that point up to 3.0 eV higher has a mean Kane energy of 1 eV. But absorption is strong just above that gap, so the transition across the least direct gap doesn't describe the edge.", "Some polarisation reaches 1 per μm at 2.02 eV, and at 2.12 eV all of them do, a spread of 0.09 eV. The first polarisation lies at 20° from a and the last at 14° from c, 90° apart.", "Up to 9 eV, the mean ε₂, smoothed by 0.1 eV, has 6 peaks, of which the lowest in energy and the most prominent are 5.8 at 2.2 eV, 4.4 at 3.9 eV, 5.7 at 5.1 eV and 5.1 at 6.1 eV.", "Light of 589 nm lies above the direct gap, so the index there is the real part of a complex one, which we haven't tested and which can change fast with the wavelength. The mean index doesn't rise from 656 nm to 486, where it is 2.85 and 2.07, so it has no Abbe number.", "Sunlight (AM1.5G) offers 16.5 mA/cm² above the band gap of 1.92 eV, of which a film 500 nm thick on a mirror, with no reflection at its front, absorbs 13.4 by direct transitions. With only the radiative loss of a perfect absorber with that gap, a film's efficiency would be 19.9%. That is as uncertain as the absorption near the edge.", "The shift exceeds the gap that it corrects, so the strength of the absorption near the edge is uncertain. Where that absorption is strong, the index is uncertain too, even at long wavelengths. In a magnet one shift for all transitions is crude, and those within an ion's own shell, which colour many such crystals, are missing. Local fields would lower the index and the absorption most for light polarised perpendicular to its layers. In our tests on four layered semiconductors, that index less the one within the layers was 0.2 to 0.6 too high, so a large birefringence may be half the real one, and a small one many times too small or of the wrong sign.", "The remaining notes are on the crystal's structure and ground state.", "The crystal's relaxation began in space group C2/m with 14 atoms in the primitive cell, and didn't keep that symmetry.", "Without a U, the gap in r²SCAN of a compound with moments on an open d shell can be several times too narrow."]}, "run_times": {"this_property": ["HSE06 single point with band energies (28 atoms, 18 k-points, bands at 8 k-points, spin-polarised): 3.0 min on 16 vCPUs (Intel Xeon).", "r²SCAN single point with independent-particle optics (28 atoms, 90 k-points, 247 bands, k·p interpolation between the k-points, spin-polarised): 10 min on 16 vCPUs (Intel Xeon).", "r²SCAN single point with independent-particle optics (28 atoms, 90 k-points, 1 k-point for the optics, 58 empty bands, spin-polarised): 73 s on 16 vCPUs (Intel Xeon).", "Together these used 3.8 vCPU-hours."]}}